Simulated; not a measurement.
{"material": "amorphous Ti₄₂Al₂₉Hf₂₉ oxide", "nominal_atomic_percent": {"Al": 10.16, "Hf": 10.16, "O": 64.97, "Ti": 14.71}, "how_its_cells_were_made": "The learned potential PET-MAD-S 1.6 cooled 6 melts of about 98 atoms (starting temperature 3700 to 4400 K) at 82 to 96 K/ps, with its pressure corrected to DFT's, to 45% of their starting temperature, and then to 300 K in a few ps. VASP, in r²SCAN+rVV10 without spin, then relaxed each glass's atoms and volume at 0 K. Springs kept the hot anions from pairing. So fast a quench leaves more disorder than a real glass has, and the composition may really crystallise or unmix.", "cell": "Number 3 of 6. One cell's values scatter about the glass's.", "atoms_in_the_cell": {"Al": 10, "Hf": 10, "O": 65, "Ti": 15}, "structure": {"method": "A learned potential's quench, last relaxed in r²SCAN+rVV10 by our DFT code.", "cubic_cell_side_angstrom": 10.42, "positions_angstrom": {"Al": [[2.88, 0.51, 6.3], [3.62, 5.91, 8.06], [0.87, 5.98, 6.65], [0.09, 10.07, 6.92], [9.73, 9.58, 9.92], [1.45, 5.47, 4.29], [3.37, 3.65, 6.37], [9.64, 2.45, 8.3], [7.31, 10.09, 1.08], [1.12, 8.71, 4.95]], "Hf": [[5.75, 3.3, 3.78], [9.35, 9.92, 3.52], [7.83, 4.29, 0.8], [4.23, 0.93, 1.44], [5.75, 6.61, 5.88], [2.14, 1.57, 8.96], [5.98, 7.17, 10.42], [4.13, 4.14, 0.29], [7.49, 7.31, 3.23], [6.85, 1.65, 9.29]], "O": [[5.04, 5.7, 9.19], [7.14, 3.13, 2.29], [8.28, 1.2, 7.8], [8.16, 10.42, 9.98], [0.63, 6.03, 2.67], [7.4, 9.23, 3.89], [5.97, 10.37, 8.32], [1.33, 7.05, 5.29], [6.29, 2.76, 7.58], [7.54, 3.72, 4.94], [5.4, 7.66, 4.08], [9.75, 9.36, 1.39], [7.71, 6.48, 5.01], [4.4, 10.07, 5.92], [6.05, 3.49, 10.04], [8.31, 6.07, 1.77], [1.14, 9.4, 3.34], [6.32, 8.47, 6.58], [8.96, 3.4, 6.94], [1.34, 8.08, 1.02], [9.0, 1.53, 4.64], [6.16, 1.67, 4.88], [4.44, 7.69, 1.55], [0.8, 0.23, 10.11], [1.71, 9.56, 6.37], [1.8, 6.24, 8.18], [7.9, 0.66, 2.39], [4.36, 2.96, 2.19], [9.45, 9.2, 8.06], [2.07, 4.76, 6.01], [4.98, 0.2, 3.18], [9.51, 3.56, 1.78], [7.55, 5.66, 9.69], [7.11, 5.62, 7.19], [9.67, 6.13, 7.4], [10.2, 5.13, 5.12], [3.19, 10.29, 8.2], [4.14, 7.34, 7.07], [4.68, 4.85, 6.86], [2.08, 3.85, 0.75], [5.56, 5.26, 4.15], [3.02, 2.11, 7.16], [10.31, 1.13, 2.5], [4.48, 8.25, 9.49], [8.49, 2.89, 9.73], [1.37, 3.77, 3.47], [7.17, 7.99, 8.86], [0.42, 1.19, 7.66], [3.02, 5.9, 3.47], [7.39, 0.1, 5.99], [3.91, 3.14, 4.76], [6.96, 8.38, 1.32], [2.94, 6.06, 0.1], [3.69, 2.06, 10.17], [9.56, 7.71, 10.06], [3.04, 9.83, 0.83], [3.17, 4.19, 8.8], [9.4, 7.84, 3.21], [2.09, 1.25, 4.87], [5.99, 0.7, 0.51], [0.73, 3.26, 8.96], [9.91, 9.41, 5.4], [2.32, 1.28, 2.17], [0.1, 5.47, 0.25], [5.55, 5.47, 1.38]], "Ti": [[4.56, 6.38, 2.95], [0.7, 4.42, 1.8], [4.58, 9.16, 7.72], [8.63, 4.97, 5.87], [6.18, 4.46, 8.23], [2.56, 2.37, 3.65], [8.84, 2.15, 2.89], [8.63, 6.87, 8.76], [1.47, 4.89, 9.54], [1.25, 10.17, 1.6], [10.11, 7.27, 1.52], [7.74, 2.01, 6.02], [7.51, 9.63, 7.6], [5.89, 10.15, 4.69], [3.09, 7.92, 0.41]]}}, "density": {"method": "The volume that VASP's r²SCAN+rVV10 gave after the learned potential's quench.", "known_error": "It was 4% from the measured density (root mean square) in 45 oxide glasses and dense films.", "g_per_cm3": 5.6}, "thermal_conductivity": {"method": "Calculated by the harmonic theory of Allen and Feldman, in r²SCAN+rVV10 without spin, by our plane-wave PAW DFT code. That relaxed the cell's atoms again at its volume, to 0.003 eV/Å, and found its force constants by perturbation theory, at 500 eV and Γ. They were interpolated to 4×4×4 wavevectors, with the long-ranged forces of the Born charges. A mode's diffusivity sums its couplings to the others by the heat flux, and we gave that sum's delta function a Gaussian's standard deviation of 1.3 meV, which is four spacings of the lower half of the modes. The modes have Bose–Einstein statistics, and the structure is frozen at every temperature. Anharmonicity, the long free paths of sound waves, any electrons' heat and a film's interfaces are left out.", "known_error": "It usually reads low, and it failed its check on films. For about 55 bulk oxide glasses at room temperature, it gave a median 0.8 of the measured value, and 0.65 to 1.1 for eight in ten. About a quarter of those were measured as diffusivities, which we multiplied by our own heat capacities. For 19 oxide and nitride films the median was 0.8 too, but that range was 0.5 to 1.6, and it predicted the changes between one laboratory's films no better than assuming none. In–Zn and In–Ga–Zn oxides read 0.45 to 0.75, and no oxide of Hf or Zr could be checked. Other temperatures are nearly unchecked, and the cold values can be much lower still, as Si₃N₄'s was at 100 K.", "at_300_k_w_per_m_k": 1.08, "along_x_y_and_z_at_300_k_w_per_m_k": [1.03, 1.1, 1.12], "by_temperature_w_per_m_k": {"100 K": 0.45, "150 K": 0.681, "200 K": 0.859, "250 K": 0.989, "300 K": 1.08, "400 K": 1.21, "500 K": 1.28, "600 K": 1.32}}, "dielectric_response": {"method": "Perturbation theory in r²SCAN+rVV10 by our DFT code, on a shifted 2×2×2 mesh, with the ions' part from the harmonic modes at Γ. One soft mode can dominate that part in a cell.", "known_error": "These weren't themselves checked against measurements. In 356 oxide cells both constants were a median 2% above those of a method in VASP, whose static constant erred by about 25% against measured oxides. That one was 1.6 to 1.8 times too high for five of nine films with much La or Zr, and only 0.4 to 0.6 of the four highest measured constants, those of Nb₂O₅, SrTa₂O₆, LaLuO₃ and a bismuth borate.", "electronic_dielectric_constant": 4.55, "static_dielectric_constant": 20.8, "mean_born_charges_e": {"Al": 3.2, "Hf": 5.14, "O": -2.4, "Ti": 4.83}}, "run_times": ["r²SCAN+rVV10 relaxation, perturbation theory with a field and Allen–Feldman sums in our DFT code (100 atoms): 624 s on 16 vCPUs (AMD EPYC)."]}